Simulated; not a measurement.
{"formula": "Cu2GaAlTe4", "space_group": "I-4", "property": "point defect", "of": {"defect": "Cu vacancy", "site": ["Cu", "2c", 0, 0.5, 0.25]}, "method": {"name": "DD-RSH-CAM supercell at one k-point, with the atoms held where r²SCAN+rVV10 left them after a search in PBEsol, and corrected for its size", "program": "VASP 6.6.1, with our DFT code for the band gap and the permittivities, and pydefect 0.10.1 for the correction", "known_error": "This sort of defect wasn't checked systematically, but donors' levels deeper than 0.1 eV were 0.4 eV from measured ones on average, and anion vacancies' 0.2 eV."}, "notes": ["Charges from +1 to −1 were calculated, in a supercell of 48 atoms whose images lie 11.2 Å apart. There, at one mean-value k-point, away from Γ, VASP relaxed seven defect structures with PBEsol, and then, with r²SCAN+rVV10, the best at each charge that the defect held. A relaxation stops, often at its first step in the second functional, once it is predicted to gain under 4 meV more in the first or 8 meV in the second, and that gain is counted. One that runs out of steps may have up to 50 meV left. The size correction (after Kumagai and Oba) uses a static permittivity of 11.4 to 12.0 by axis. Of two sites it is on the one that is lowest at a charge of −1, by 0.01 eV in PBEsol. Its other charges were started only there, and on another site its levels may differ.", "A shallow level's depth isn't the hybrid's own, since the model takes its mass and permittivity from the study in r²SCAN.", "The remaining notes are on the crystal's structure and ground state.", "r²SCAN+rVV10 puts Cu's and Ag's filled d levels too high, so such a compound's gap is typically 0.6 to 1.1 eV too narrow, and can close.", "With spin–orbit coupling a gap in r²SCAN+rVV10 is usually too narrow, so it needn't be nearer the real one than the gap without."], "caution": "Some of these results are doubtful; see the notes after them.", "structure": {"cell": {"a": 6.009, "c": 11.95}, "sites": [["Cu", "2a", 0, 0, 0], ["Cu", "2c", 0, 0.5, 0.25], ["Ga", "2b", 0, 0, 0.5], ["Al", "2d", 0, 0.5, 0.75], ["Te", "8g", 0.2395, 0.2497, 0.1253]], "relaxed_in": "r²SCAN+rVV10", "starting_structure": "a calculated one from the Open Quantum Materials Database"}, "values": {"host_band_gap_eV": 1.9, "stable_charges": [0, -1], "transition_levels": [{"charges": "0/-1", "above_valence_band_eV": 0.04, "below_conduction_band_eV": 1.86, "kind": "shallow acceptor"}]}, "ground_state": {"method": "r²SCAN+rVV10", "program": "our DFT code", "energy_above_hull_meV_per_atom": 1, "magnetic_order": "none"}, "notes_on_the_results": {"notes": ["VASP then ran DD-RSH-CAM on two of the defect's structures and on the perfect cell, with the atoms held. Those are the states that were stable in r²SCAN or might become so, and the hybrid hasn't tested any other charge. The valence-band top is the perfect cell's highest level, moved by r²SCAN's step from its k-point to the true top, and the gap of 1.9 eV is DD-RSH-CAM's by our DFT code. These values leave out spin–orbit coupling, which narrows the ground state's gap by 0.16 eV. DD-RSH-CAM's share of exact exchange falls from 100% at short range to 10% at long range, which is the inverse of the crystal's electronic permittivity, and is half way between at 0.4 Å. In our tests DD-RSH-CAM gives Cu₂O its measured gap, but makes those of CuCl, CuBr and CuI 0.5 to 0.8 eV too wide.", "As the Fermi level rises through the gap, the defect's charge goes from 0 to −1. (0/−1) is shallow: no deeper state of its hole was found, and a hydrogen-like model with a calculated band mass of 0.38 free-electron masses binds it by roughly 0.038 eV. No positive state was found to be stable in the gap.", "Counting from the valence-band top, the study from r²SCAN+rVV10's energies, in HSE06's gap of 1.6 eV, has (0/−1) shallow, about 0.038 eV from the valence-band top by a hydrogen-like model.", "At a charge of −1, its 4 nearest Te (at first 2.56 Å away) move about 0.15 Å inwards.", "In DD-RSH-CAM some of the charge is in a band at a charge of 0, so that state is left out.", "These further numbers aren't settled. A state at a charge of 0 isn't counted, since some of the charge is in a band. If it is counted, then by DD-RSH-CAM's own states, at 0 and −1, (0/−1) lies 0.12 eV above the valence-band top. The energy of so spread a hole depends on the cell. At its one k-point, the perfect crystal's highest filled level lies 0.17 eV below the valence-band top, and the hole gains up to 0.17 eV by exchange with itself."]}, "run_times": {"this_property": ["Our DFT code, r²SCAN DFPT permittivity and Born charges with their ground state (8 atoms, 5×5×5 k-mesh, 8×8×8 k-mesh for the density and further k-points of its own for the field's response): 97 s on 16 vCPUs (Intel Xeon).", "Our DFT code, RPA@r²SCAN dielectric matrix at one q-point with its ground state (8 atoms, 4 k-points, 900 empty bands, 150 eV screening cutoff): 25 s on 16 vCPUs (AMD EPYC).", "Our DFT code, DD-RSH-CAM single point (8 atoms, 75 k-points): 68 s on 16 vCPUs (AMD EPYC).", "Our DFT code, DD-RSH-CAM's screened stand-in single point with band energies (8 atoms, 75 k-points, bands at 4 k-points): 2.5 min on 16 vCPUs (AMD EPYC).", "Our DFT code, r²SCAN single point, 2 runs (8 atoms): 13 s (4×4×4 k-mesh) and 22 s (200 k-points) on 4 vCPUs.", "Our DFT code, r²SCAN single point with band energies, 3 runs (8 atoms): from 12 s (5×5×5 k-mesh, bands at 4 k-points) to 27 s (4×4×4 k-mesh, bands at 62 k-points) on 4 vCPUs (AMD EPYC), summing to 55 s.", "Our DFT code, HSE06 single point with band energies (8 atoms, 75 k-points, bands at 4 k-points): 96 s on 16 vCPUs (AMD EPYC).", "Our DFT code, r²SCAN DFPT Γ-point phonons, permittivity and Born charges with their ground state (8 atoms, 5×5×5 k-mesh, 8×8×8 k-mesh for the density and further k-points of its own for the field's response): 89 s on 16 vCPUs (AMD EPYC).", "pydefect, finite-size charge corrections, 7 runs: 2 to 3 s each on 4 vCPUs, summing to 16 s.", "Its runs, timed or not, include those on the perfect crystal, and the semilocal search for the defect's structures."]}}